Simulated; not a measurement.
{"formula": "CdCl2", "space_group": "R-3m", "property": "the optical frequencies, with the atoms that move in each", "method": {"name": "lattice dynamics at Γ, starting from the crystal as relaxed in vdW-DF3-opt2", "program": "VASP 6.6.1", "run_in": "vdW-DF3-opt2", "as_run": ["VASP calculated the vibrations at Γ from displacements in vdW-DF3-opt2, for the relaxed crystal."], "in_general": "The harmonic frequencies at the zone centre of the primitive cell are calculated in the ground state's own method and magnetic order, for a metal or an insulator. They leave out the longitudinal shift, anharmonicity and the rest of the zone, so they can't show that a crystal is stable. Against 15 or more crystals' measurements, r²SCAN's and HSE06's highest frequency was typically 2 or 3% off, more if soft. Our DFT code gives the force constants, or VASP the forces on displaced atoms, from which our own scripts take them. The scripts impose the crystal's symmetry and the acoustic sum rule, and find the modes."}, "notes": ["VASP calculated the vibrations at Γ from displacements in vdW-DF3-opt2, for the relaxed crystal."], "structure": {"cell": {"a": 3.841, "c": 17.369}, "sites": [["Cd", "3a", 0, 0, 0], ["Cl", "6c", 0, 0, 0.2503]], "relaxed_in": "vdW-DF3-opt2", "starting_structure": "a measured one from the Crystallography Open Database"}, "values": {"lowest_optical_vibration_at_Γ_in_cm⁻¹": 128, "highest_vibration_at_Γ_without_the_longitudinal_shift_in_cm⁻¹": 224}, "notes_on_the_results": {"notes": ["Optical vibrations at Γ in cm⁻¹, each with the element that has the largest share of its kinetic energy: 128 (×2, 100% Cl), 150 (×2, 61% Cl), 202 (61% Cl), 224 (100% Cl). In a polar crystal these are the transverse frequencies.", "Each element's frequency in cm⁻¹, if one of its atoms moved in every primitive cell, all in step, with the other atoms held, as a root mean square over sites and directions: Cd 105 and Cl 150. That leaves out the forces between an atom and its own copies, the nearest 3.8 Å away, so an atom that moved alone could be far faster. The root mean square of all the frequencies at Γ, with the three acoustic ones as zero, is 137 cm⁻¹."]}, "run_times": {"this_calculation": ["VASP, vdW-DF3-opt2 forces in one displaced cell for Γ phonons, 3 runs (3 atoms, 196 k-points): 25 to 39 s each on 16 vCPUs, summing to 98 s."]}}